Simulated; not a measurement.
{"formula": "FeNi12Zn3", "space_group": "P4/mmm", "property": "Bader charges", "method": {"name": "r²SCAN, with Bader's analysis of the density", "program": "our DFT code", "known_error": "In our tests on over 100 crystals, our DFT code's and VASP's mean charges of an element differed by 0.01 e in the median, and by about 0.3 e at most, in perchlorates, where our DFT code's match a calculation with all the electrons."}, "notes": ["Sites are numbered by element in the order of the structure's list, and are given only where an element's atoms differ by 0.05 e or more.", "A Bader charge is not an oxidation state: in a salt it's usually smaller, and in an alloy it also counts how the atoms share the space.", "Our own script averages the atoms' charges, and gives any maximum of the density on a bond between two like atoms of a non-metal or metalloid to those atoms.", "Electrons between the atoms, as in an electride, count as an atom's unless the density has a maximum there.", "The remaining notes are on the crystal's structure and ground state.", "r²SCAN puts the magnetic metals Cr, Fe and Co too low in energy beside many of their compounds, so one that has been made can seem unstable, most of all where that element is among its competing phases.", "r²SCAN can give a metal moments that are too large, or that the real one lacks, and can choose the wrong order."], "caution": "The crystal's structure or ground state is in some doubt; see the notes after the results.", "structure": {"cell": {"a": 3.53, "c": 14.08}, "sites": [["Fe", "1a", 0, 0, 0], ["Ni", "1c", 0.5, 0.5, 0], ["Ni", "1d", 0.5, 0.5, 0.5], ["Ni", "2h", 0.5, 0.5, 0.2489], ["Ni", "4i", 0, 0.5, 0.1224], ["Ni", "4i", 0, 0.5, 0.3745], ["Zn", "1b", 0, 0, 0.5], ["Zn", "2g", 0, 0, 0.2495]], "relaxed_in": "r²SCAN", "starting_structure": "a calculated one from the Alexandria database"}, "values": {"mean_charges_e": {"Fe": 0.53, "Ni": -0.12, "Zn": 0.31}, "charges_of_unlike_sites_e": {"Ni1": -0.16, "Ni2": -0.11, "Ni3": -0.11, "Ni4": -0.14, "Ni5": -0.11}, "mean_basin_volumes_Å3": {"Fe": 10.0, "Ni": 11.2, "Zn": 10.4}}, "ground_state": {"method": "r²SCAN", "program": "our DFT code", "energy_above_hull_meV_per_atom": 14, "magnetic_order": "ferromagnetic", "kind_of_order_is_decided_in_this_method": false}, "notes_on_the_results": {"notes": ["The remaining notes are on the crystal's structure and ground state.", "The magnetic order is undecided, since the lowest states are too close to rank with confidence."]}, "run_times": {"this_property": ["Our DFT code, r²SCAN single point with Bader charges (16 atoms, 1,176 k-points, spin-polarised): 2.8 min on 16 vCPUs (Intel Xeon)."]}}